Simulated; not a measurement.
{"formula": "MnInAlS4", "space_group": "Imma", "property": "refractive index and optical absorption", "method": {"name": "r²SCAN by independent particles, moved to HSE06's gap, without excitons, local fields, phonons or spin–orbit coupling", "program": "dft", "known_error": "We have no test on magnets, and in our tests on 54 other crystals with direct gaps over 1.2 eV, it missed the refractive index measured below the gap by 3% on average."}, "notes": ["Spin–orbit coupling, which is left out, may change the gap and this spectrum.", "HSE06 can hold up moments and open a false gap in a compound that is really a metal, as many with one d electron or a mixed valence are.", "The onsets share the error of HSE06's gap. In our tests on eight chalcogenides of divalent manganese, HSE06 missed the measured gap by 0.3 eV on average, and was about 1 eV too narrow in the one oxide.", "The remaining notes are on the crystal's structure and ground state.", "r²SCAN can choose the wrong magnetic order, or give one to a crystal that really has none."], "caution": "Some of these results are doubtful; see the notes after them.", "values": {"refractive_index_at_long_wavelengths": 2.45, "electronic_permittivity": 6.01, "refractive_index_at_589_nm": 2.59, "refractive_index_at_589_nm_by_polarisation": {"along a": 2.57, "along b": 2.6, "along c": 2.59}, "birefringence_at_long_wavelengths": 0.026, "birefringence_at_589_nm": 0.037, "abbe_number": null, "onset_of_direct_absorption_at_1_per_μm_eV": 2.76, "onset_above_band_gap_eV": 1.43, "onset_of_direct_absorption_at_10_per_μm_eV": 3.64, "direct_absorption_at_589_nm_per_μm": 0.097, "efficiency_of_an_ideal_solar_cell_0.5_μm_thick_by_direct_absorption_percent": 5.8}, "structure": {"cell": {"a": 7.319, "b": 7.459, "c": 10.426}, "sites": [["Mn", "4c", 0.25, 0.25, 0.25], ["In", "4a", 0, 0, 0], ["Al", "4e", 0, 0.25, 0.6336], ["S", "8h", 0, 0.0079, 0.2498], ["S", "8i", 0.2487, 0.25, 0.4962]], "relaxed_in": "r²SCAN", "starting_structure": "a calculated one from the Alexandria database"}, "ground_state": {"method": "r²SCAN", "program": "dft", "energy_above_hull_meV_per_atom": 51, "magnetic_order": "antiferromagnetic"}, "notes_on_the_results": {"notes": ["Every transition is moved up by 0.84 eV, which makes the least direct gap 1.33 eV, as in HSE06. That is also its band gap.", "The transition across r²SCAN's least direct gap is forbidden or nearly so: its Kane energy 2|p|²/m is under 0.01 eV. The first transition at that point whose mean Kane energy is 1 eV or more lies 1.41 eV higher.", "Direct absorption that is under 1 per μm, but can still matter in a thick piece, begins at the least direct gap of 1.33 eV.", "Some polarisation reaches 1 per μm at 2.75 eV, and at 2.85 eV all of them do, a spread of 0.10 eV. By axis, it is first reached at 2.75 eV along a, 2.75 eV along b and 2.85 eV along c.", "Up to 8 eV, the mean ε₂, smoothed by 0.1 eV, has a peak of 9.5 at 6.7 eV.", "Light of 589 nm lies above the direct gap, so the index there is the real part of a complex one, which we haven't tested and which can change fast with the wavelength. The mean index rises by 0.1287 from 656 to 486 nm, for an Abbe number of 12.3, which doesn't count, since the crystal absorbs at or near those wavelengths.", "Sunlight (AM1.5G) offers 35.3 mA/cm² above the band gap of 1.33 eV, of which a film 500 nm thick on a mirror, with no reflection at its front, absorbs 6.4. With only the radiative loss of a perfect absorber with that gap, a film's efficiency would be 5.8%. That is as uncertain as the absorption near the edge.", "The shift exceeds the gap that it corrects, so the strength of the absorption near the edge is uncertain. Where that absorption is strong, the index is uncertain too, even at long wavelengths. In a magnet one shift for all transitions is crude, and those within an ion's own shell, which colour many such crystals, are missing.", "The remaining notes are on the crystal's structure and ground state.", "Without a U, the gap in r²SCAN of a compound with moments on an open d shell can be several times too narrow."]}, "run_times": {"this_property": ["HSE06 single point with band energies (28 atoms, 18 k-points, bands at 7 k-points, spin-polarised): 43 s on 32 vCPUs (AMD EPYC).", "r²SCAN single point with independent-particle optics (28 atoms, 72 k-points, 36-point k-mesh for the optics, 239 bands, k·p interpolation between the k-points, spin-polarised): 82 s on 16 vCPUs (AMD EPYC).", "r²SCAN single point with independent-particle optics (28 atoms, 72 k-points, 1 k-point for the optics, 54 empty bands, spin-polarised): 36 s on 16 vCPUs (AMD EPYC).", "Together these used 54 vCPU-minutes."]}}